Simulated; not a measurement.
{"formula": "Ba2Si5N8", "space_group": "Pmn2_1", "property": "point defect", "of": {"defect": "P on Si's site", "site": ["Si", "2a", 0, 0.9475, 0.6903]}, "method": {"name": "r²SCAN supercell at one k-point, searched from several starting structures in PBEsol, corrected for its size, and set against HSE06's band edges", "program": "VASP 6.6.1, with our DFT code for the band edges and the permittivity, and pydefect 0.10.1 for the correction"}, "notes": ["The remaining notes are on the crystal's structure and ground state.", "The gap in r²SCAN is typically 20 to 30% too narrow, by our tests."], "caution": "Some of these results are doubtful; see the notes after them.", "values": {"host_band_gap_eV": 4.13, "stable_charges": [1, 0], "transition_levels": [{"charges": "+1/0", "above_valence_band_eV": 3.94, "below_conduction_band_eV": 0.19, "kind": "shallow donor"}], "formation_energy_with_fermi_level_at_valence_band_top_eV": {"+1": -2.19, "0": 1.75, "-1": 6.13}, "formation_energy_with_fermi_level_in_mid_gap_eV": -0.13, "growth_for_these_energies": {"favours_the_defect": "most", "chemical_potentials_from_elements_at_0_K_eV": {"P": -0.63, "Si": -1.69}, "in_equilibrium_with": ["solid BaSi₇N₁₀ from the Materials Project", "solid Ba₃P₄ from the Materials Project", "solid Ba₃P₃N₇ (structure by analogy)"]}}, "structure": {"cell": {"a": 5.784, "b": 6.968, "c": 9.387}, "sites": [["Ba", "2a", 0, 0.1201, 0], ["Ba", "2a", 0, 0.1442, 0.3676], ["Si", "2a", 0, 0.5804, 0.9072], ["Si", "2a", 0, 0.6001, 0.4712], ["Si", "2a", 0, 0.9475, 0.6903], ["Si", "4b", 0.2493, 0.6639, 0.1887], ["N", "2a", 0, 0.4235, 0.6031], ["N", "2a", 0, 0.5818, 0.0973], ["N", "2a", 0, 0.8014, 0.8386], ["N", "2a", 0, 0.8242, 0.5327], ["N", "4b", 0.2383, 0.0947, 0.6982], ["N", "4b", 0.2469, 0.554, 0.3611]], "relaxed_in": "r²SCAN", "starting_structure": "a calculated one from the Materials Project"}, "ground_state": {"method": "r²SCAN", "program": "our DFT code", "energy_above_hull_meV_per_atom": 0, "magnetic_order": "none"}, "notes_on_the_results": {"notes": ["Charges from +1 to −1 were calculated, in a supercell of 120 atoms whose images lie 11.7 Å apart. There, at one mean-value k-point, away from Γ, VASP relaxed 14 defect structures with PBEsol, and then, with r²SCAN, the best at each charge that the defect held. A relaxation stops, often at its first step in the second functional, once it is predicted to gain under 4 meV more in the first or 8 meV in the second, and that gain is counted. One that runs out of steps may have up to 50 meV left. The size correction (after Kumagai and Oba) uses a static permittivity of 10.2 to 12.2 by axis. Of three sites it is on the one that is lowest at a charge of +1, by 1.00 and 1.04 eV in PBEsol. Its other charges were started only there, and on another site its levels may differ. Of the four sites that Si has, only three were calculated.", "Aligned by the mean electrostatic potential, HSE06's valence-band top lies 0.63 eV below r²SCAN's, and its conduction-band bottom 0.23 eV above r²SCAN's, whose gap is 3.27 eV with the supercell's settings. Unless it is said below, a deep level stays put while those edges move, so its depth changes by that edge's shift.", "The level (+1/0) is shallow: no deeper state of its electron was found by a search that began in PBEsol, and a hydrogen-like model with a calculated band mass of 1.8 free-electron masses binds it by roughly 0.19 eV. No negative state was found to be stable in the gap (though the crossing (+1/−1) lies only 0.03 eV inside the conduction band).", "At a charge of +1, it has 4 N at 1.64 Å, where Si had 4 N at 1.72 Å.", "At a charge of −1 it or the atoms near it can rearrange, but the best such structure that was found misses being stable by 0.26 eV where it comes nearest: it has 3 N at 1.67 Å, where Si had 4 N at 1.72 Å (of which 1 N is now 2.91 Å away), and lies 1.0 Å off the site.", "N₂ is taken as no richer than at 1000 K and 1 bar, and all else is at 0 K. With the Fermi level less than 2.19 eV above the valence-band top its energy is below zero, so it would form until it had pushed the Fermi level back.", "Only the nearest neighbours are listed, so longer bonds may be left out. HSE06 often makes so wide a gap too narrow, by a few tenths of an eV or, in the widest, by over 2 eV, so levels may lie further from one edge or both than is given, and one just inside the true gap may be missed. The edges' error also passes into the formation energies of charged states, and of those with a shallow or localised carrier."], "on_the_method": {"known_error": "Twenty donors' levels were 0.15 eV from measured ones on average, but the seven deeper than 0.1 eV were 0.4 off and the worst 1.4; formation energies were 0.5 eV off for Schottky and Frenkel pairs, nearly all in halides, and a like calculation of neutral oxygen vacancies was 0.8 eV off."}}, "run_times": {"this_property": ["Our DFT code, r²SCAN single point (30 atoms, 24 k-points): 14 s on 4 vCPUs (AMD EPYC).", "Our DFT code, HSE06 single point with band energies (30 atoms, 18 k-points, bands at 2 k-points): 1.9 min on 16 vCPUs (AMD EPYC).", "Our DFT code, r²SCAN single point with band energies (30 atoms, 75 k-points, bands at 4 k-points): 9 s on 16 vCPUs (AMD EPYC).", "Our DFT code, r²SCAN DFPT Γ-point phonons, permittivity and Born charges with their ground state (30 atoms, 24 k-points, further k-points of its own for the field's response): 82 s on 16 vCPUs (AMD EPYC).", "pydefect, finite-size charge corrections, 16 runs: 2 to 4 s each on 4 vCPUs, summing to 45 s.", "Its runs, timed or not, include those on the perfect crystal, and any on an element, but not those behind its hull of competing phases."]}}